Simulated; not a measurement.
{"formula": "Gd4N2SeS2", "space_group": "C2/m", "property": "electric field gradients and quadrupole couplings", "method": {"name": "r²SCAN", "program": "dft", "known_error": "In our tests on 74 crystals, none a known magnet or with a U, 83 quadrupole couplings lay typically 10% from the measured ones, but small ones can be far off, and in four salts with nearly degenerate d orbitals Fe's Mössbauer splittings were mostly 1.6 to 3 times too large."}, "notes": ["The gradients are for atoms at rest. Vzz is the tensor's principal value of largest size. A coupling is the size of eQVzz/h, for the isotope's tabulated quadrupole moment Q (Stone, IAEA, INDC(NDS)-0833, 2021). A site's number counts its element's sites in the structure's order.", "Spin–orbit coupling is left out, which can move the gradients at and beside Gd. In our tests it moved some heavy elements' by next to nothing, and Bi's in Bi₂Se₃ by over half.", "The gradient at Gd1 and Gd2 is less sure than the known error says: in our tests on three metals, Gd's was 0.4 to 1.6 times the measured one.", "The gradients are those of the magnetic state, whose order, uneven filling of the orbitals or slight distortion can give a site a gradient or an asymmetry that the structure's symmetry forbids. Where it makes a site's atoms differ, the largest is given. An NQR line leaves out the hyperfine field of that order, which would split it.", "The remaining notes are on the crystal's structure and ground state.", "The gap in r²SCAN is typically 20 to 30% too narrow, by our tests.", "r²SCAN can choose the wrong magnetic order, or give one to a crystal that really has none."], "caution": "The crystal's structure or ground state is in some doubt; see the notes after the results.", "values": {"sites": {"Gd1": {"Vzz_1e21_V_per_m2": 19.5, "asymmetry": 0.08, "isotope": "155Gd", "quadrupole_coupling_size_MHz": 600, "highest_NQR_line_MHz": 300}, "Gd2": {"Vzz_1e21_V_per_m2": -16.5, "asymmetry": 0.2, "isotope": "155Gd", "quadrupole_coupling_size_MHz": 508, "highest_NQR_line_MHz": 256}, "N": {"Vzz_1e21_V_per_m2": -1.96, "asymmetry": 0.18, "Vzz_axis": "at 23° to its shortest bond (to Gd)", "isotope": "14N", "quadrupole_coupling_size_MHz": 0.97, "highest_NQR_line_MHz": 0.772}, "Se": {"Vzz_1e21_V_per_m2": 5.53, "asymmetry": 0.7}, "S": {"Vzz_1e21_V_per_m2": 0.71, "asymmetry": 0.26, "isotope": "33S", "quadrupole_coupling_size_MHz": 1.19, "highest_NQR_line_MHz": 0.599}}}, "structure": {"cell": {"a": 13.138, "b": 3.902, "c": 10.177, "beta": 128.86}, "sites": [["Gd", "4i", 0.2448, 0, 0.3564], ["Gd", "4i", 0.4375, 0, 0.1527], ["N", "4i", 0.3546, 0, 0.6372], ["Se", "2a", 0, 0, 0], ["S", "4i", 0.171, 0, 0.7791]], "relaxed_in": "r²SCAN", "starting_structure": "a calculated one, made by putting other elements into a structure from the Materials Project or the Crystallography Open Database and relaxing it with the learned potential PET-OMat"}, "ground_state": {"method": "r²SCAN", "program": "dft", "energy_above_hull_meV_per_atom": 25, "magnetic_order": "antiferromagnetic"}, "notes_on_the_results": {"notes": ["By Löwdin's projections, N's p orbital along the axis of Vzz holds 1.41 electrons, and the two across it 1.39 each on average. These counts move charge from anions to cations, so they compare only between sites with like neighbours, and to about 0.03 electron. In our tests an imbalance of under 0.2 electron followed the gradient poorly.", "The remaining notes are on the crystal's structure and ground state.", "In rougher runs, whose k-points may differ, another magnetic order lies only 2.7 meV per Gd above the one that is given, and has a gap in r²SCAN that is about 0.4 eV narrower."]}, "run_times": {"this_property": ["r²SCAN single point with electric field gradients (9 atoms, 180 k-points, spin-polarised): 51 s on 16 vCPUs (Intel Xeon).", "r²SCAN single point (9 atoms, 180 k-points, spin-polarised): 66 s on 16 vCPUs (Intel Xeon).", "Together these used 31 vCPU-minutes."]}}